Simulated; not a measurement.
{"formula": "C8H8EuNO9", "space_group": "P-1", "property": "magnetic ordering temperature, exchange couplings and magnons", "method": {"name": "r²SCAN+U (U = 5.4 eV on Eu) linear response, with a classical Monte Carlo", "program": "The DFT code and UppASD 6.0.2", "known_error": "Our tests had too few crystals with such spins to give its error."}, "notes": ["These values belong to the calculated collinear order, which may well not be the real one, and another order would have others.", "The spins are turned slightly, with all the electrons free to relax, and the energy is mapped on E = −Σ J e·e over pairs of unit vectors, so a positive J favours parallel spins.", "The response is on a k-mesh of 45 points, with 552 empty bands and a smearing of 0.05 eV.", "The Curie–Weiss temperature is much rougher than an ordering temperature, and can have the wrong sign where couplings compete.", "With the same couplings, quantum spins S would have mean-field and Curie–Weiss temperatures (S + 1)/S times as large as these classical ones.", "The model leaves out the spins' dipolar energy, which matters where they order at a few kelvin.", "With a U the couplings and magnons may still be too strong. Classical spins order too low, which can hide that in the temperature.", "The remaining notes are on the crystal's structure and ground state.", "r²SCAN puts Eu's filled 4f levels too high, which narrows the gap of a compound of divalent Eu or closes it, and its volume can be 5% too small. It also binds trivalent Eu too weakly, by about 0.6 eV for each Eu atom beyond its usual error, in our test against measurement.", "Beside the open 4f shell of trivalent Ce, Eu or Yb, the gap in r²SCAN+rVV10 usually opens at the 4f levels, and was 4 to 8 times too narrow in our tests on five oxides.", "r²SCAN+rVV10 can choose the wrong magnetic order, or give one to a crystal that really has none."], "caution": "Some of these results are doubtful; see the notes after them.", "structure": {"cell": {"a": 6.883, "b": 8.057, "c": 10.181, "alpha": 77.93, "beta": 73.65, "gamma": 92.36}, "sites": [["N", "2i", 0.1096, 0.2322, 0.0442], ["H", "2i", 0.015, 0.4275, 0.9156], ["H", "2i", 0.2087, 0.0327, 0.1624], ["H", "2i", 0.2424, 0.6878, 0.4368], ["H", "2i", 0.2994, 0.6876, 0.7095], ["H", "2i", 0.3241, 0.0484, 0.7198], ["H", "2i", 0.3521, 0.902, 0.9557], ["H", "2i", 0.4136, 0.6447, 0.5668], ["H", "2i", 0.4269, 0.6947, 0.3053], ["Eu", "2i", 0.2293, 0.3599, 0.3179], ["C", "2i", 0.0899, 0.312, 0.9187], ["C", "2i", 0.0961, 0.9577, 0.4704], ["C", "2i", 0.1393, 0.337, 0.6633], ["C", "2i", 0.1651, 0.2468, 0.8011], ["C", "2i", 0.2006, 0.086, 0.0576], ["C", "2i", 0.2629, 0.0988, 0.8121], ["C", "2i", 0.279, 0.0184, 0.9426], ["C", "2i", 0.4657, 0.5902, 0.0015], ["O", "2i", 0.0406, 0.298, 0.1543], ["O", "2i", 0.0352, 0.4611, 0.6607], ["O", "2i", 0.0965, 0.8045, 0.5312], ["O", "2i", 0.2259, 0.2789, 0.5591], ["O", "2i", 0.234, 0.0446, 0.3682], ["O", "2i", 0.3612, 0.6122, 0.1179], ["O", "2i", 0.347, 0.6191, 0.3925], ["O", "2i", 0.4243, 0.6498, 0.6591], ["O", "2i", 0.4782, 0.3004, 0.1128]], "relaxed_in": "r²SCAN+rVV10", "starting_structure": "a measured one from the Crystallography Open Database"}, "values": {"curie_temperature_K": null}, "ground_state": {"method": "r²SCAN+rVV10", "program": "dft", "energy_above_hull_meV_per_atom": 198, "magnetic_order": "ferromagnetic", "kind_of_order_is_decided_in_this_method": false}, "notes_on_the_results": {"notes": ["None of the figures below is given as a value, since its Eu has the moment of the trivalent ion, whose real orbital moment cancels its spin, so that the real crystal may lack the model's spins on Eu.", "In this calculation it is an insulator. Its spins are Eu 6.00 μB, with what they induce around them.", "The chief couplings in meV, each with the first atom's number of such neighbours: Eu–Eu −0.01 (1 at 5.13 Å), −0.10 (1 at 6.36 Å).", "All of one atom's couplings add up to: Eu −0.11 meV. The model fades them out between 7 and 14 Å, and each sum is of the faded ones, though the chief couplings are given whole.", "Cooled in UppASD, the model ends in another collinear order, 0.11 meV per spin below this order. In that state the Eu–Eu pairs at 5.13 Å that are parallel in this order have a mean cosine of −1.00, and the Eu–Eu pairs at 6.36 Å that are parallel in this order have a mean cosine of −1.00.", "In a classical Monte Carlo (UppASD) the cooled state orders at 0.06 K, against 0.43 K in mean field. That state isn't the collinear order that was calculated. Couplings from small turns may not hold so far from the calculated order, so they suggest only that turning some spins would lower it. In one direction the order has next to no stiffness, so the Monte Carlo's figure depends much on the shape of the sample that was simulated, and isn't given as a value. The Curie–Weiss temperature is −0.41 K.", "In our tests this response put near neighbours' couplings up to about 4 meV too far in favour of the order that it started from. With couplings as weak as these, that can decide whether the order is stable, and raise its temperature and its magnons' energies and speeds.", "The remaining notes are on the crystal's structure and ground state.", "The crystal's relaxation moved far from the starting structure.", "Its Eu has a moment of about 6 μB, which marks it as trivalent, or nearly so. The real trivalent ion has no moment in its ground state, since its orbital moment, which is left out here, cancels its spin. r²SCAN+rVV10 also puts its one empty majority-spin 4f level at or just above the Fermi level, which closes any real gap or makes it far too narrow.", "The magnetic order is undecided, since the lowest states are too close to rank with confidence.", "The gap depends on the order: in r²SCAN+rVV10 and on the same k-points, another state, with opposed spins and no net moment, has a gap that is 0.07 eV wider."]}, "run_times": {"this_property": ["r²SCAN+U single point (54 atoms, 36 k-points, spin-polarised, light settings): 37 s on 16 vCPUs (AMD EPYC).", "r²SCAN+U single point with exchange couplings (54 atoms, 45 k-points, spin-polarised): 13 min on 32 vCPUs (AMD EPYC).", "UppASD, classical Heisenberg Monte Carlo temperature scan with the model's ground state (2 spins and 42 couplings per cell, supercells of some thousands of spins): 28 s on 16 vCPUs (AMD EPYC).", "Together these used 7.5 vCPU-hours."]}}